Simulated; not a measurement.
{"formula": "Mn2CoPd", "space_group": "P4/mmm", "property": "orbital make-up of the electronic states", "method": {"name": "r²SCAN, with Löwdin's projections of the states", "program": "our DFT code", "known_error": "In our tests on 61 crystals, our DFT code and VASP agreed within 0.05 eV on a centre and 1 point on a share nine times in ten, but another choice of orbitals often changes a share by 10 to 60% of itself, and typically moves a centre by 0.1 eV, or by 0.3 for an early metal's d and 0.7 for a metal's p."}, "notes": ["Our DFT code projects the states on free atoms' orbitals, made orthogonal by Löwdin's method, and our own script averages over energy, so counts and shares are approximate.", "A shell's centre is the mean energy of the middle 80% of its filled states, over all its element's atoms, and its marks are the means around their 10% and 90% points. Its count includes its share of the bonds, so a formally empty shell has one too.", "Energies are from the Fermi level, and states are counted down to −12 eV. A shell may have gaps between its marks, so its centre is a mean and needn't be a level. Weight in a distant band can pull a mark far out, and the centre too.", "Densities of states are of both spins, and are converged to about 5%, except beside narrow peaks and in dips. Those at the Fermi level are averaged over about 0.1 eV, so beside a steep edge they take in its tail.", "The rest of the states lies in shells that aren't named, such as most elements' outer s, or in no orbital, as between the atoms. Most metals' empty p shells aren't projected on, so their neighbours' counts and shares take in part of that weight.", "The remaining notes are on the crystal's structure and ground state.", "r²SCAN puts the magnetic metals Cr, Fe and Co too low in energy beside many of their compounds, so one that has been made can seem unstable, most of all where that element is among its competing phases.", "r²SCAN can give a metal moments that are too large, or that the real one lacks, and can choose the wrong order.", "r²SCAN's large moments on Mn made several metals' volumes over 5% too large in our tests."], "values": {"filled_shells": {"Mn 3d": {"electrons_per_atom": 5.6, "centre_eV": -2.2, "lower_mark_eV": -4.3, "upper_mark_eV": -0.7}, "Co 3d": {"electrons_per_atom": 7.9, "centre_eV": -1.58, "lower_mark_eV": -3.6, "upper_mark_eV": -0.4}, "Pd 4d": {"electrons_per_atom": 9.4, "centre_eV": -3.29, "lower_mark_eV": -4.8, "upper_mark_eV": -1.4}}, "states_at_the_fermi_level_per_eV_per_atom": 0.3, "mean_states_per_eV_per_atom_in_ranges_from_the_fermi_level": {"−1.5 to 0 eV": 1.74, "−0.3 to 0 eV": 0.69, "0 to 0.3 eV": 0.23, "0 to 1.5 eV": 0.31}, "shares_at_the_fermi_level_percent": {"Mn 3d": 31, "Co 3d": 24, "Pd 4d": 10, "the rest": 35}, "states_at_the_fermi_level_per_eV_per_atom_of_its_element": {"Mn 3d": 0.19, "Co 3d": 0.29, "Pd 4d": 0.12}}, "structure": {"cell": {"a": 2.957, "c": 6.12}, "sites": [["Mn", "2g", 0, 0, 0.2261], ["Co", "1c", 0.5, 0.5, 0], ["Pd", "1d", 0.5, 0.5, 0.5]], "relaxed_in": "r²SCAN", "starting_structure": "a calculated one from the Alexandria database"}, "ground_state": {"method": "r²SCAN", "program": "our DFT code", "energy_above_hull_meV_per_atom": 61, "magnetic_order": "ferromagnetic"}, "notes_on_the_results": {"notes": ["Within 1.5 eV of the Fermi level the density of states, per eV and atom and averaged over about 0.1 eV, is highest (2.91) at −1.40 eV. It stays above half of that from −1.83 to −0.33 eV, which reaches beyond those 1.5 eV. Within 1.5 eV of the Fermi level it is lowest (0.17) at +0.40 eV."]}, "run_times": {"this_property": ["Our DFT code, r²SCAN single point with density of states (4 atoms, 864 k-points, 5,324-point k-mesh for the density of states, spin-polarised): 41 s on 4 vCPUs (AMD EPYC)."]}}